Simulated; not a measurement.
{"defect": "La in place of Hf", "place": "7.7 Å from the electrode's outer plane at interface 1, in the orthorhombic Hf₀.₅Zr₀.₅O₂", "stack": "orthorhombic Hf₀.₅Zr₀.₅O₂ between TiN(111) electrodes with 5.6 more O per nm²", "series": ["La in place of the oxide's cation, in a stack of orthorhombic Hf₀.₅Zr₀.₅O₂ between TiN(111) electrodes with 5.6 more O per nm², by its depth", "Impurities in place of the oxide's cation in the middle of the oxide, in a stack of orthorhombic Hf₀.₅Zr₀.₅O₂ between TiN(111) electrodes with 5.6 more O per nm², by the element", "La in place of the oxide's cation in the middle of the oxide, for orthorhombic Hf₀.₅Zr₀.₅O₂ between electrodes, by the electrode"], "model": "The clean cell has 374 atoms and an area of 160 Å², with sides of 15.2 and 10.5 Å. It repeats the electrode and the oxide with no vacuum, so it's a shorted capacitor with two interfaces, whose outer planes of metal are 18.1 Å apart. The electrode is 7 atomic planes of rock-salt TiN(111), ending in Ti. It's strained by +1.6% and +1.3% in the plane, to fit the oxide, which has r²SCAN's lattice. The oxide has 9 O atoms beyond its formula for each interface. Its interior is polarised across the layers, from interface 2 towards interface 1, and its planes of Hf and Zr alternate. From interface 1 to 2, its planes of 12 cations have 20, 24, 25, 24, 24, 24 and 21 O atoms before, between and after them. The oxide's first layer at interface 1 is polarised the other way, which makes a head-to-head wall about 5 Å in, with an extra O atom. The learned potential PET-MAD annealed its faces from 2200 K, with springs that kept the electrode whole and the layers from mixing. r²SCAN took the lowest of 3 such stacks, tried 14 local disturbances on it (none of the last round lowered it by over 0.06 eV), and relaxed its atoms and period. It is one model, and a real interface has many structures. The Zr atoms at the head-to-head wall can trap electrons, which then count in the charge state of a defect beside them.", "method": "Plane-wave PAW DFT, with waves that fade out about a cutoff of 510 eV and end at 561, a shifted 2×2×1 k-mesh and 0.2 eV of Gaussian smearing, extrapolated to none. The meta-GGA r²SCAN and the screened hybrid HSE06 each relaxed all the atoms, and the meta-GGA LAK is a single point on r²SCAN's structures. Each functional's last run had a search for lower electronic states, and a free spin unless a note says otherwise. A hybrid gives the oxide the widest gap of these, and is the least suited to the metal. The learned potential PET-MAD relaxed 14 starts at this site. r²SCAN relaxed 2 of the resulting forms, and then the lowest with its ions moved as for a higher and a lower charge. HSE06 began from r²SCAN's lowest, from any near rival of another charge, and with those moves if a level lay near the Fermi level. Before r²SCAN's lowest form was chosen, another learned potential relaxed 64 distortions of the best so far, and r²SCAN relaxed 1 of the new forms that it gave. The lattice is the clean stack's. Every formation energy includes r²SCAN's step to a 4×4×1 mesh, which is +0.00 eV. The oxide's band edges are its bulk's in the same functional, lined up by the potential at its inner atoms. The cell is neutral, so any charge on the defect comes from the electrodes, whose Fermi level sets it. Every value is for this cell's 6.3 × 10¹³ defects per cm², with no correction to a lone defect. Inside the oxide that density favours smaller charges, lowers a positive defect's levels and raises a negative one's. No value has vibrations or temperature.", "known_errors": "Against 10 measured barriers for electrons, in stacks with stoichiometric interfaces, HSE06 was 1.34 eV off on average (42% of their size), mostly too low. That failed our check, as it did no better between like cases than predicting no change. Against 8 measured barriers for electrons, in stacks with oxidised interfaces, HSE06 was 0.80 eV off on average (25% of their size), mostly too low. That failed our check, as it did no better between like cases than predicting no change. A defect's shift of the barrier had the measured sign in 9 of 9 cases in HSE06, as a median over sites, though 7 of those medians were under 0.1 eV. No formation energy or size of a shift was checked. Where this model's barriers differ from a real gate's, a defect inside the oxide can take another charge there, and its energy differs by about its charge times that. In r²SCAN, doubling the cell's area (at one k-point) lowered the formation energies of charged defects inside the oxide by 0.07 to 0.21 eV in HfO₂ (four cases, averaging 3.5% of their mean size) and by 0.4 to 0.5 eV in SiO₂ (three, 23%). It moved two in amorphous Al₂O₃ by −0.1 and +0.7 eV, the second of which had rebuilt the small cell's glass, and two at an interface by up to 0.06 eV. A harder search, from other random starts, agreed within 0.02 eV in 22 of 23 sampled cases, and lowered one O vacancy in a glass by 1.4 eV (23%). Both used only PET-MAD. Further starts from another learned potential lowered 5 of 50 cases by over 0.1 eV, by a median of 0.4 eV (19%) and up to 4.8, and the method says whether this case had those. No search annealed, so a lower form can still be missed, above all in a glass.", "notes": ["In LAK and r²SCAN the oxide's inner atoms hold a little charge at the Fermi level, in the tails of the electrode's states or in states of their own.", "In r²SCAN charge −2 is only 0.04 eV higher, and may well be the lower for a lone defect.", "The clean oxide has filled states of its own in its gap, 1.1 eV under the Fermi level in r²SCAN.", "With a free spin HSE06 makes a false magnet of this electrode (0.19 μB on its average atom), which its values here include.", "In HSE06 the spins of far atoms differ from the clean stack's, which adds noise to that energy."], "conventions": "A formation energy exchanges atoms with double hcp La and hcp Hf. A solid element has its r²SCAN structure and no spin, and a hybrid's energy for a metal is a doubtful zero. Edges and peaks count from the Fermi level, and the near atoms' places from the defect, with z rising through the oxide from interface 1 to 2. The barrier runs from the Fermi level to the oxide's conduction edge, and HSE06's is for its own relaxed stack. The bands' shift fades towards a far electrode because the two are shorted. A peak is one in the density of Kohn–Sham states on the oxide's atoms near the defect, between −5 and +2.8 eV, and isn't a charge transition level. An orbital of both spins that lay wholly on those atoms would count as two states. The defect's charge state counts from the clean site, and is inferred from the count of electrons, the spin and the electrode's gain of Bader electrons, where those agree. Other charge states are given if they were found within 0.7 eV in r²SCAN, or 0.35 in HSE06. The electrode's gain is a tenth to four fifths of the charge, since the oxide's polarisation offsets part of it, and its outer layer can take part.", "the_site_in_the_clean_stack_in_r²SCAN": [{"atom": "Hf234", "bonds_angstrom": ["O 2.06", "O 2.09", "O 2.10", "O 2.10", "O 2.11", "O 2.22", "O 2.25"], "bader_charge": 2.73}], "formation_energy_eV": {"HSE06": 0.29, "LAK": 0.59, "r²SCAN": 0.4}, "inferred_charge_state": {"HSE06": "−1", "LAK": "−2", "r²SCAN": "−1"}, "other_charge_states_found_eV_higher": {"HSE06": {"−2": 0.19}, "LAK": {"−1": 0.1}, "r²SCAN": {"−2": 0.04}}, "electron_barrier_of_the_clean_interface_eV": {"HSE06": 0.48, "LAK": 0.12, "r²SCAN": 0.15}, "agreement_of_the_functionals": {"formation_energy": "the same sign in all, with a spread of 0.30 eV, or 70% of its mean size"}, "relaxed_structure": {"HSE06": {"bonds_angstrom": {"La375": {"O223": 2.25, "O248": 2.29, "O222": 2.31, "O257": 2.34, "O207": 2.42, "O244": 2.43, "O212": 2.47, "O260": 2.81}}, "largest_move_of_a_host_atom_angstrom": {"within 5 Å": 0.33, "beyond": 0.1}, "near_atoms_angstrom": {"La375": [0.0, 0.0, 0.0], "O223": [1.54, 1.02, -1.28], "O248": [-1.22, 1.42, 1.32], "O222": [1.1, -1.85, -0.84], "O257": [1.04, -0.78, 1.95], "O207": [-1.4, -1.33, -1.46], "O244": [-1.47, -1.41, 1.32], "O212": [-1.23, 1.56, -1.47], "O260": [1.52, 1.88, 1.44], "Zr270": [-0.01, -2.44, 2.51], "Hf232": [-2.39, 2.59, -0.05], "Zr267": [-2.5, 0.25, 2.52], "Zr195": [-2.71, 0.01, -2.34], "Hf231": [-2.36, -2.7, -0.05], "Zr271": [2.65, 0.26, 2.42], "Zr200": [0.31, 2.68, -2.4], "Zr198": [0.25, -2.69, -2.42]}}, "r²SCAN": {"bonds_angstrom": {"La375": {"O223": 2.25, "O248": 2.29, "O222": 2.31, "O257": 2.34, "O207": 2.43, "O244": 2.44, "O212": 2.48, "O260": 2.82}}, "largest_move_of_a_host_atom_angstrom": {"within 5 Å": 0.33, "beyond": 0.1}}, "r²SCAN's other form, which is the lowest in LAK": {"bonds_angstrom": {"La375": {"O223": 2.26, "O248": 2.31, "O222": 2.34, "O257": 2.4, "O212": 2.45, "O207": 2.46, "O244": 2.48, "O260": 3.09}}, "broken_bonds_angstrom": {"Zr200–O223": 3.46}, "largest_move_of_a_host_atom_angstrom": {"within 5 Å": 0.94, "beyond": 0.12}}}, "other_minima_without_the_electronic_search": {"HSE06": [{"eV_higher": 0.19, "bonded_to": "eight O", "spin_in_the_oxide_muB": 0.9}], "r²SCAN": [{"eV_higher": 0.04, "bonded_to": "eight O", "spin_in_the_oxide_muB": 0.9}]}, "electrons": {"HSE06": {"oxide_edges_nearest_the_defect_in_the_clean_stack_eV": {"valence": -4.86, "conduction": 0.71}, "those_edges_as_the_layer_of_defects_shifts_them_eV": {"valence": -4.71, "conduction": 0.85}, "peaks_that_it_adds_in_that_gap": "none found", "bader_electrons_gained_by_the_electrode": -0.46, "bader_charges": {"La375": 2.18, "O223": -1.37, "O248": -1.37, "O222": -1.34, "O257": -1.33, "O207": -1.38, "O244": -1.37}, "their_changes_from_the_clean_stack": {"O223": 0.02, "O248": 0.02, "O222": 0.02, "O257": 0.02, "O207": 0.0, "O244": 0.01}, "spin_on_the_near_atoms_muB": 0.0, "shift_of_the_oxide's_bands_eV_by_distance_from_that_interface": {"4 Å": 0.11, "6 Å": 0.15, "9 Å": 0.14, "12 Å": 0.12, "15 Å": 0.07}}, "LAK": {"oxide_edges_nearest_the_defect_in_the_clean_stack_eV": {"valence": -4.21, "conduction": 0.37}, "those_edges_as_the_layer_of_defects_shifts_them_eV": {"valence": -3.94, "conduction": 0.64}, "peaks_that_it_adds_in_that_gap": [{"eV": -1.01, "state": "filled", "states_on_the_near_atoms": 0.7, "mostly_on": ["Zr200", "Zr199"]}], "bader_electrons_gained_by_the_electrode": -0.8, "bader_charges": {"La375": 2.11, "O223": -1.35, "O248": -1.37, "O222": -1.34, "O257": -1.32, "O212": -1.38, "O207": -1.38}, "their_changes_from_the_clean_stack": {"O223": 0.04, "O248": 0.02, "O222": 0.01, "O257": 0.03, "O212": 0.01, "O207": 0.0}, "spin_on_the_near_atoms_muB": 0.81, "shift_of_the_oxide's_bands_eV_by_distance_from_that_interface": {"4 Å": 0.16, "6 Å": 0.25, "9 Å": 0.26, "12 Å": 0.2, "15 Å": 0.11}}, "r²SCAN": {"oxide_edges_nearest_the_defect_in_the_clean_stack_eV": {"valence": -4.06, "conduction": 0.39}, "those_edges_as_the_layer_of_defects_shifts_them_eV": {"valence": -3.95, "conduction": 0.5}, "peaks_that_it_adds_in_that_gap": "none found", "bader_electrons_gained_by_the_electrode": -0.38, "bader_charges": {"La375": 2.14, "O223": -1.35, "O248": -1.35, "O222": -1.32, "O257": -1.31, "O207": -1.36, "O244": -1.35}, "their_changes_from_the_clean_stack": {"O223": 0.02, "O248": 0.02, "O222": 0.02, "O257": 0.03, "O207": 0.0, "O244": 0.02}, "spin_on_the_near_atoms_muB": 0.0, "shift_of_the_oxide's_bands_eV_by_distance_from_that_interface": {"4 Å": 0.09, "6 Å": 0.12, "9 Å": 0.1, "12 Å": 0.09, "15 Å": 0.05}}}, "run_times": ["search of the defect's forms with the learned potential PET-MAD (374 atoms): 260 s on 16 vCPUs (Intel Xeon).", "relaxation with r²SCAN, 6 runs (374 atoms): 123 to 1,911 s each on 32 vCPUs (AMD EPYC, Intel Xeon).", "single point with r²SCAN, 5 runs (374 atoms): 586 to 1,366 s each on 32 vCPUs (AMD EPYC, Intel Xeon).", "relaxations with a learned potential, and not DFT (374 atoms): 15 s on one shared H100.", "single point with HSE06, 4 runs (374 atoms): 504 to 2,319 s each on one H200.", "relaxation with HSE06, 3 runs (374 atoms): 206 to 435 s each on one H200.", "single point with LAK, 3 runs (374 atoms): 1,137 to 2,239 s each on 32 vCPUs (AMD EPYC, Intel Xeon)."]}